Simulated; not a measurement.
{"material": "amorphous Al₀.₇B₀.₃O₁.₂₉N₀.₁₄ on GaN", "family": "amorphous insulators on GaN and silicon carbide", "design": {"channel": "GaN", "host": "Al", "guest": "B", "share": 0.3, "nitrogen": 0.1}, "what": "one periodic stack of amorphous Al₀.₇B₀.₃O₁.₂₉N₀.₁₄ and GaN(0001), with two interfaces", "formula": "Al40Ga120B17H18N129O81", "method": "Quenched from the melt with the learned potential PET-MAD, and partly relaxed in r²SCAN with the channel's inner planes held. The barriers use this stack's line-up, HSE06 edges for the channel, and dielectric-dependent PBE0 edges for the vibrating glass. The channel is two mirrored halves, whose backs are capped with hydrogen and face each other across a gap.", "check_against_measurements": {"summary": "Barriers for holes were compared with 18 photoemission values from three groups, mostly of simple oxides on GaN. A change of insulator within one group's values was 0.63 eV off, against 1.03 eV for predicting no change, but among the metal oxides alone it was hardly better than predicting no change. Barriers for electrons failed the same check (1.6 eV off, no better than no change), and oxynitrides, the interface's own dipole and the other properties are unchecked.", "properties": {"barrier for holes": {"bar": "missed, with an error in a change of 0.63 eV, where 0.5 was allowed and predicting no change gives 1.03", "least_change_taken_as_resolved": "0.65 eV"}}, "failed": {"barrier for electrons": "an error in a change of 1.63 eV, against a bar of 0.50 and 1.60 for predicting no change"}}, "known_limit": "Against 12 measured cases on GaN and SiC, ten of this method's conduction edges were within about 0.8 eV, as often high as low. MgO's was about 3 eV too low, and that of an oxide of Al and Ti 1.5 eV too high. So a change in the barrier for electrons between insulators was no better than predicting none.", "caveats": ["By our own rule, a cell is partly crystallised if its cations' strongest Bragg peak is over half a perfect crystal's. Glassy ones have 0.15 to 0.4 of it, and some lie between.", "The hybrid's gaps of these glasses can miss those of real films by about 2 eV either way. Silica's is 9.9 eV against a measured 8.9 (Afanas'ev and Stesmans, 2000), and MgO's barriers on GaN are 2.3 eV for holes and 0.1 for electrons, against a measured 1.2 and 2.8 (Supardan and colleagues, 2019)."], "against_photoemission": "This very pair wasn't compared. In the check's Al₂O₃ on GaN, the insulator's conduction edge over the channel's valence edge is 0.13 eV above the median of 3 series of measurements (whose values span 0.8 eV), and the barrier for holes is within 0.1 eV of the median of 2 series of measurements (whose values span 0.8 eV). Nitrogen moves the valence edge, and this design may miss by another amount.", "quench_ps": 13.8, "partly_crystallised": false, "strongest_bragg_peak_of_the_cations": 0.16, "barriers_ev": {"electrons": 3.673, "holes": 0.498}, "r2scan_gap_at_one_k_point_ev": 0.248, "largest_force_left_ev_angstrom": 0.089, "structure_from_learned_potential": {"lattice_angstrom": [[9.567, 5.524, 0.0], [-9.567, 5.524, 0.0], [0.0, 0.0, 46.675]], "sites_fractional": [["Ga", 0.0065, 0.507, 0.6012], ["Ga", 0.1761, 0.8382, 0.6022], ["Ga", 0.996, 0.9935, 0.601], ["Ga", 0.1702, 0.3365, 0.6014], ["Ga", 0.3335, 0.6695, 0.599], ["Ga", 0.3326, 0.1666, 0.6043], ["Ga", 0.5031, 0.502, 0.5944], ["Ga", 0.6643, 0.8383, 0.6045], ["Ga", 0.5006, 0.004, 0.5998], ["Ga", 0.67, 0.3296, 0.6018], ["Ga", 0.8435, 0.671, 0.6011], ["Ga", 0.8313, 0.1669, 0.5987], ["N", 0.1688, 0.6689, 0.5854], ["N", 0.3376, 0.009, 0.5866], ["N", 0.1647, 0.1654, 0.5897], ["N", 0.3364, 0.5, 0.5854], ["N", 0.5028, 0.8371, 0.5874], ["N", 0.5022, 0.3334, 0.5892], ["N", 0.6721, 0.6722, 0.59], ["N", 0.8323, 0.9984, 0.5875], ["N", 0.6676, 0.1687, 0.5852], ["N", 0.8331, 0.5001, 0.5884], ["N", 0.0061, 0.8348, 0.587], ["N", 0.0027, 0.3356, 0.5887], ["Ga", 0.1667, 0.6676, 0.5449], ["Ga", 0.3334, 0.0007, 0.5456], ["Ga", 0.1668, 0.1661, 0.5464], ["Ga", 0.3322, 0.5001, 0.544], ["Ga", 0.5009, 0.8345, 0.5456], ["Ga", 0.4998, 0.3305, 0.5455], ["Ga", 0.6694, 0.6699, 0.5455], ["Ga", 0.833, 0.9994, 0.5456], ["Ga", 0.6662, 0.1665, 0.5445], ["Ga", 0.8334, 0.4996, 0.5459], ["Ga", 0.0021, 0.8339, 0.5455], ["Ga", 0.0005, 0.3341, 0.5458], ["N", 0.0, 0.5, 0.5318], ["N", 0.1667, 0.8333, 0.5318], ["N", 0.0, 0.0, 0.5318], ["N", 0.1667, 0.3333, 0.5318], ["N", 0.3333, 0.6667, 0.5318], ["N", 0.3333, 0.1667, 0.5318], ["N", 0.5, 0.5, 0.5318], ["N", 0.6667, 0.8333, 0.5318], ["N", 0.5, 0.0, 0.5318], ["N", 0.6667, 0.3333, 0.5318], ["N", 0.8333, 0.6667, 0.5318], ["N", 0.8333, 0.1667, 0.5318], ["Ga", 0.0, 0.5, 0.4898], ["Ga", 0.1667, 0.8333, 0.4898], ["Ga", 0.0, 0.0, 0.4898], ["Ga", 0.1667, 0.3333, 0.4898], ["Ga", 0.3333, 0.6667, 0.4898], ["Ga", 0.3333, 0.1667, 0.4898], ["Ga", 0.5, 0.5, 0.4898], ["Ga", 0.6667, 0.8333, 0.4898], ["Ga", 0.5, 0.0, 0.4898], ["Ga", 0.6667, 0.3333, 0.4898], ["Ga", 0.8333, 0.6667, 0.4898], ["Ga", 0.8333, 0.1667, 0.4898], ["N", 0.1667, 0.6667, 0.4761], ["N", 0.3333, 1.0, 0.4761], ["N", 0.1667, 0.1667, 0.4761], ["N", 0.3333, 0.5, 0.4761], ["N", 0.5, 0.8333, 0.4761], ["N", 0.5, 0.3333, 0.4761], ["N", 0.6667, 0.6667, 0.4761], ["N", 0.8333, 1.0, 0.4761], ["N", 0.6667, 0.1667, 0.4761], ["N", 0.8333, 0.5, 0.4761], ["N", 0.0, 0.8333, 0.4761], ["N", 1.0, 0.3333, 0.4761], ["Ga", 0.1667, 0.6667, 0.4342], ["Ga", 0.3333, 1.0, 0.4342], ["Ga", 0.1667, 0.1667, 0.4342], ["Ga", 0.3333, 0.5, 0.4342], ["Ga", 0.5, 0.8333, 0.4342], ["Ga", 0.5, 0.3333, 0.4342], ["Ga", 0.6667, 0.6667, 0.4342], ["Ga", 0.8333, 1.0, 0.4342], ["Ga", 0.6667, 0.1667, 0.4342], ["Ga", 0.8333, 0.5, 0.4342], ["Ga", 0.0, 0.8333, 0.4342], ["Ga", 1.0, 0.3333, 0.4342], ["N", 0.0, 0.5, 0.4205], ["N", 0.1667, 0.8333, 0.4205], ["N", 0.0, 0.0, 0.4205], ["N", 0.1667, 0.3333, 0.4205], ["N", 0.3333, 0.6667, 0.4205], ["N", 0.3333, 0.1667, 0.4205], ["N", 0.5, 0.5, 0.4205], ["N", 0.6667, 0.8333, 0.4205], ["N", 0.5, 0.0, 0.4205], ["N", 0.6667, 0.3333, 0.4205], ["N", 0.8333, 0.6667, 0.4205], ["N", 0.8333, 0.1667, 0.4205], ["Ga", 0.0, 0.5, 0.3786], ["Ga", 0.1667, 0.8333, 0.3786], ["Ga", 0.0, 0.0, 0.3786], ["Ga", 0.1667, 0.3333, 0.3786], ["Ga", 0.3333, 0.6667, 0.3786], ["Ga", 0.3333, 0.1667, 0.3786], ["Ga", 0.5, 0.5, 0.3786], ["Ga", 0.6667, 0.8333, 0.3786], ["Ga", 0.5, 0.0, 0.3786], ["Ga", 0.6667, 0.3333, 0.3786], ["Ga", 0.8333, 0.6667, 0.3786], ["Ga", 0.8333, 0.1667, 0.3786], ["N", 0.1667, 0.6667, 0.3648], ["N", 0.3333, 1.0, 0.3648], ["N", 0.1667, 0.1667, 0.3648], ["N", 0.3333, 0.5, 0.3648], ["N", 0.5, 0.8333, 0.3648], ["N", 0.5, 0.3333, 0.3648], ["N", 0.6667, 0.6667, 0.3648], ["N", 0.8333, 1.0, 0.3648], ["N", 0.6667, 0.1667, 0.3648], ["N", 0.8333, 0.5, 0.3648], ["N", 0.0, 0.8333, 0.3648], ["N", 1.0, 0.3333, 0.3648], ["H", 0.3333, 1.0, 0.343], ["H", 0.1667, 0.1667, 0.343], ["H", 0.3333, 0.5, 0.343], ["H", 0.5, 0.8333, 0.343], ["H", 0.6667, 0.6667, 0.343], ["H", 0.6667, 0.1667, 0.343], ["H", 0.8333, 0.5, 0.343], ["H", 0.0, 0.8333, 0.343], ["H", 1.0, 0.3333, 0.343], ["Ga", 0.0116, 0.5057, 0.9999], ["Ga", 0.1569, 0.828, 0.0011], ["Ga", 0.0098, 0.0224, 0.001], ["Ga", 0.1525, 0.3264, 0.0], ["Ga", 0.329, 0.6653, 0.0027], ["Ga", 0.3304, 0.163, 0.001], ["Ga", 0.4985, 0.4973, 0.0002], ["Ga", 0.6637, 0.8308, 0.0004], ["Ga", 0.5027, 0.0, 0.9995], ["Ga", 0.6688, 0.333, 0.9982], ["Ga", 0.8392, 0.6739, 0.0017], ["Ga", 0.8314, 0.1678, 0.0029], ["N", 0.1686, 0.6709, 0.0162], ["N", 0.3325, 0.9949, 0.0118], ["N", 0.1756, 0.1753, 0.0173], ["N", 0.3291, 0.4955, 0.0123], ["N", 0.4996, 0.833, 0.0139], ["N", 0.5011, 0.332, 0.0124], ["N", 0.6652, 0.6646, 0.0135], ["N", 0.83, 0.9978, 0.0134], ["N", 0.6637, 0.1654, 0.0144], ["N", 0.8382, 0.5027, 0.0118], ["N", 0.0001, 0.8474, 0.0141], ["N", 0.9944, 0.3324, 0.0155], ["Ga", 0.1665, 0.6669, 0.0568], ["Ga", 0.3333, 0.9991, 0.0551], ["Ga", 0.1678, 0.1677, 0.0572], ["Ga", 0.3323, 0.4983, 0.0552], ["Ga", 0.5002, 0.8339, 0.0559], ["Ga", 0.5002, 0.3329, 0.0551], ["Ga", 0.6664, 0.6664, 0.0557], ["Ga", 0.8333, 0.9993, 0.0557], ["Ga", 0.6661, 0.1666, 0.0559], ["Ga", 0.8342, 0.4995, 0.0548], ["Ga", 0.0005, 0.836, 0.0559], ["Ga", 0.0002, 0.3337, 0.0565], ["N", 0.0, 0.5, 0.0694], ["N", 0.1667, 0.8333, 0.0694], ["N", 0.0, 0.0, 0.0694], ["N", 0.1667, 0.3333, 0.0694], ["N", 0.3333, 0.6667, 0.0694], ["N", 0.3333, 0.1667, 0.0694], ["N", 0.5, 0.5, 0.0694], ["N", 0.6667, 0.8333, 0.0694], ["N", 0.5, 0.0, 0.0694], ["N", 0.6667, 0.3333, 0.0694], ["N", 0.8333, 0.6667, 0.0694], ["N", 0.8333, 0.1667, 0.0694], ["Ga", 0.0, 0.5, 0.1113], ["Ga", 0.1667, 0.8333, 0.1113], ["Ga", 0.0, 0.0, 0.1113], ["Ga", 0.1667, 0.3333, 0.1113], ["Ga", 0.3333, 0.6667, 0.1113], ["Ga", 0.3333, 0.1667, 0.1113], ["Ga", 0.5, 0.5, 0.1113], ["Ga", 0.6667, 0.8333, 0.1113], ["Ga", 0.5, 0.0, 0.1113], ["Ga", 0.6667, 0.3333, 0.1113], ["Ga", 0.8333, 0.6667, 0.1113], ["Ga", 0.8333, 0.1667, 0.1113], ["N", 0.1667, 0.6667, 0.125], ["N", 0.3333, 1.0, 0.125], ["N", 0.1667, 0.1667, 0.125], ["N", 0.3333, 0.5, 0.125], ["N", 0.5, 0.8333, 0.125], ["N", 0.5, 0.3333, 0.125], ["N", 0.6667, 0.6667, 0.125], ["N", 0.8333, 1.0, 0.125], ["N", 0.6667, 0.1667, 0.125], ["N", 0.8333, 0.5, 0.125], ["N", 0.0, 0.8333, 0.125], ["N", 1.0, 0.3333, 0.125], ["Ga", 0.1667, 0.6667, 0.1669], ["Ga", 0.3333, 1.0, 0.1669], ["Ga", 0.1667, 0.1667, 0.1669], ["Ga", 0.3333, 0.5, 0.1669], ["Ga", 0.5, 0.8333, 0.1669], ["Ga", 0.5, 0.3333, 0.1669], ["Ga", 0.6667, 0.6667, 0.1669], ["Ga", 0.8333, 1.0, 0.1669], ["Ga", 0.6667, 0.1667, 0.1669], ["Ga", 0.8333, 0.5, 0.1669], ["Ga", 0.0, 0.8333, 0.1669], ["Ga", 1.0, 0.3333, 0.1669], ["N", 0.0, 0.5, 0.1806], ["N", 0.1667, 0.8333, 0.1806], ["N", 0.0, 0.0, 0.1806], ["N", 0.1667, 0.3333, 0.1806], ["N", 0.3333, 0.6667, 0.1806], ["N", 0.3333, 0.1667, 0.1806], ["N", 0.5, 0.5, 0.1806], ["N", 0.6667, 0.8333, 0.1806], ["N", 0.5, 0.0, 0.1806], ["N", 0.6667, 0.3333, 0.1806], ["N", 0.8333, 0.6667, 0.1806], ["N", 0.8333, 0.1667, 0.1806], ["Ga", 0.0, 0.5, 0.2226], ["Ga", 0.1667, 0.8333, 0.2226], ["Ga", 0.0, 0.0, 0.2226], ["Ga", 0.1667, 0.3333, 0.2226], ["Ga", 0.3333, 0.6667, 0.2226], ["Ga", 0.3333, 0.1667, 0.2226], ["Ga", 0.5, 0.5, 0.2226], ["Ga", 0.6667, 0.8333, 0.2226], ["Ga", 0.5, 0.0, 0.2226], ["Ga", 0.6667, 0.3333, 0.2226], ["Ga", 0.8333, 0.6667, 0.2226], ["Ga", 0.8333, 0.1667, 0.2226], ["N", 0.1667, 0.6667, 0.2363], ["N", 0.3333, 1.0, 0.2363], ["N", 0.1667, 0.1667, 0.2363], ["N", 0.3333, 0.5, 0.2363], ["N", 0.5, 0.8333, 0.2363], ["N", 0.5, 0.3333, 0.2363], ["N", 0.6667, 0.6667, 0.2363], ["N", 0.8333, 1.0, 0.2363], ["N", 0.6667, 0.1667, 0.2363], ["N", 0.8333, 0.5, 0.2363], ["N", 0.0, 0.8333, 0.2363], ["N", 1.0, 0.3333, 0.2363], ["H", 0.3333, 1.0, 0.2581], ["H", 0.1667, 0.1667, 0.2581], ["H", 0.3333, 0.5, 0.2581], ["H", 0.5, 0.8333, 0.2581], ["H", 0.6667, 0.6667, 0.2581], ["H", 0.6667, 0.1667, 0.2581], ["H", 0.8333, 0.5, 0.2581], ["H", 0.0, 0.8333, 0.2581], ["H", 1.0, 0.3333, 0.2581], ["O", 0.2526, 0.0121, 0.792], ["O", 0.2659, 0.683, 0.7308], ["O", 0.6878, 0.2901, 0.6399], ["O", 0.2587, 0.1241, 0.9637], ["O", 0.2374, 0.3854, 0.6393], ["O", 0.6277, 0.7977, 0.9599], ["O", 0.7481, 0.2081, 0.909], ["O", 0.1073, 0.4883, 0.9685], ["O", 0.0722, 0.0621, 0.8299], ["O", 0.0028, 0.1631, 0.6607], ["O", 0.5219, 0.0403, 0.6395], ["Al", 0.4261, 0.8077, 0.7147], ["Al", 0.9924, 0.6357, 0.8938], ["O", 0.8944, 0.4539, 0.9017], ["N", 0.5362, 0.9885, 0.7265], ["Al", 0.4835, 0.1315, 0.7225], ["O", 0.4903, 0.6814, 0.8156], ["Al", 0.2983, 0.686, 0.7697], ["B", 0.9052, 0.4911, 0.7596], ["B", 0.5265, 0.6817, 0.7869], ["N", 0.0575, 0.1642, 0.9681], ["O", 0.8902, 0.6376, 0.865], ["O", 0.6831, 0.1645, 0.6789], ["Al", 0.5245, 0.1582, 0.8626], ["B", 0.1994, 0.5863, 0.9497], ["Al", 0.7106, 0.7909, 0.8778], ["O", 0.0648, 0.731, 0.9682], ["Al", 0.5685, 0.6562, 0.7359], ["Al", 0.8363, 0.0212, 0.657], ["B", 0.411, 0.4458, 0.9403], ["O", 0.7894, 0.9906, 0.6946], ["O", 0.3823, 0.8132, 0.6783], ["Al", 0.1392, 0.2232, 0.8086], ["Al", 0.4498, 0.4423, 0.6954], ["O", 0.1615, 0.701, 0.876], ["O", 0.6038, 0.0615, 0.848], ["O", 0.5369, 0.6524, 0.8636], ["B", 0.3316, 0.5214, 0.6475], ["O", 0.6993, 0.9465, 0.8857], ["O", 0.6145, 0.5453, 0.7134], ["B", 0.9453, 0.3096, 0.7357], ["Al", 0.4523, 0.1598, 0.7956], ["O", 0.8211, 0.1911, 0.7355], ["O", 0.7999, 0.4855, 0.6853], ["O", 0.5832, 0.5989, 0.7781], ["O", 0.8974, 0.8169, 0.6838], ["O", 0.2847, 0.3461, 0.9522], ["B", 0.6365, 0.0309, 0.8211], ["N", 0.3844, 0.1432, 0.8375], ["B", 0.9418, 0.1467, 0.9494], ["O", 0.6281, 0.3027, 0.7177], ["Al", 0.7076, 0.0805, 0.7097], ["N", 0.2161, 0.8474, 0.6401], ["O", 0.5094, 0.3484, 0.6713], ["B", 0.9004, 0.8123, 0.6554], ["Al", 0.4064, 0.4782, 0.8766], ["Al", 0.49, 0.8244, 0.9449], ["B", 0.3722, 0.2148, 0.6732], ["N", 0.8172, 0.5588, 0.7563], ["B", 0.201, 0.2038, 0.9582], ["Al", 0.8915, 0.7417, 0.8321], ["O", 0.834, 0.1644, 0.962], ["O", 0.1827, 0.5882, 0.9219], ["Al", 0.8564, 0.8941, 0.7124], ["O", 0.2512, 0.4985, 0.8719], ["Al", 0.1933, 0.004, 0.8276], ["Al", 0.4987, 0.7438, 0.6661], ["O", 0.156, 0.4477, 0.6902], ["O", 0.3327, 0.6905, 0.9624], ["B", 0.481, 0.707, 0.8429], ["Al", 0.732, 0.4873, 0.721], ["Al", 0.1478, 0.3014, 0.6739], ["O", 0.5392, 0.7438, 0.7045], ["O", 0.7223, 0.9796, 0.8187], ["O", 0.5639, 0.0531, 0.7992], ["O", 0.8355, 0.7001, 0.9614], ["O", 0.9872, 0.7342, 0.9214], ["Al", 0.5281, 0.9313, 0.8793], ["Al", 0.1295, 0.6865, 0.8384], ["B", 0.7874, 0.3336, 0.8933], ["Al", 0.287, 0.6627, 0.8908], ["O", 0.4583, 0.1184, 0.7594], ["O", 0.8284, 0.8435, 0.8491], ["Al", 0.9423, 0.5921, 0.6643], ["B", 0.2097, 0.8932, 0.7747], ["N", 0.9669, 0.4504, 0.7356], ["Al", 0.8234, 0.478, 0.8458], ["Al", 0.1175, 0.5553, 0.7115], ["O", 0.2079, 0.4992, 0.7721], ["Al", 0.2408, 0.3915, 0.7502], ["O", 0.0914, 0.66, 0.6864], ["O", 0.2015, 0.6538, 0.8083], ["O", 0.3275, 0.1469, 0.6435], ["O", 0.0869, 0.8191, 0.8326], ["Al", 0.0766, 0.389, 0.8555], ["B", 0.3778, 0.2716, 0.8434], ["Al", 0.8797, 0.9699, 0.8158], ["B", 0.9684, 0.7253, 0.9492], ["O", 0.3003, 0.312, 0.8287], ["Al", 0.0369, 0.1284, 0.7564], ["O", 0.9965, 0.4942, 0.8425], ["B", 0.6657, 0.1473, 0.648], ["O", 0.5274, 0.5183, 0.9588], ["O", 0.4773, 0.0489, 0.8921], ["Al", 0.2166, 0.7006, 0.6569], ["O", 0.0821, 0.8131, 0.7644], ["O", 0.8821, 0.6905, 0.642], ["O", 0.6543, 0.845, 0.645], ["O", 0.5664, 0.3362, 0.7973], ["O", 0.4213, 0.7785, 0.8554], ["N", 0.3366, 0.646, 0.6383], ["O", 0.0926, 0.349, 0.82], ["O", 0.9513, 0.2415, 0.871], ["O", 0.0299, 0.5439, 0.6393], ["Al", 0.3548, 0.998, 0.6582], ["Al", 0.0826, 0.4745, 0.799], ["Al", 0.4996, 0.9744, 0.765], ["O", 0.9281, 0.1026, 0.9227], ["O", 0.9932, 0.9776, 0.7378], ["O", 0.0596, 0.2811, 0.7367], ["O", 0.4407, 0.5493, 0.666], ["N", 0.3852, 0.105, 0.69], ["O", 0.9125, 0.9204, 0.6381], ["O", 0.7156, 0.7133, 0.9087], ["O", 0.4229, 0.4898, 0.9138], ["O", 0.5443, 0.9966, 0.9586], ["Al", 0.9088, 0.7888, 0.7613], ["O", 0.9258, 0.455, 0.7864], ["Al", 0.6819, 0.1671, 0.9452], ["O", 0.6649, 0.2977, 0.9605], ["O", 0.314, 0.857, 0.7717], ["Al", 0.6498, 0.3152, 0.6782], ["O", 0.4448, 0.7953, 0.9088], ["O", 0.209, 0.2453, 0.7717], ["Al", 0.6798, 0.6818, 0.9434], ["O", 0.8787, 0.8221, 0.7977], ["O", 0.7613, 0.7761, 0.7398], ["O", 0.4475, 0.3489, 0.8674], ["O", 0.2863, 0.2747, 0.6868], ["Al", 0.8391, 0.1171, 0.8934], ["O", 0.7824, 0.5638, 0.8188], ["O", 0.3862, 0.4812, 0.7292], ["O", 0.9616, 0.1083, 0.7897], ["N", 0.4913, 0.7503, 0.7653], ["O", 0.7695, 0.1171, 0.6363], ["Al", 0.6776, 0.5044, 0.7868], ["O", 0.7083, 0.3245, 0.8682]]}, "structure_after_r2scan": {"lattice_angstrom": [[9.567, 5.524, 0.0], [-9.567, 5.524, 0.0], [0.0, 0.0, 46.675]], "sites_fractional": [["Ga", 0.0034, 0.5046, 0.6013], ["Ga", 0.1737, 0.8356, 0.6023], ["Ga", 0.9933, 0.9912, 0.6013], ["Ga", 0.1672, 0.3336, 0.6013], ["Ga", 0.3304, 0.6669, 0.5992], ["Ga", 0.3297, 0.1635, 0.6044], ["Ga", 0.5004, 0.4999, 0.5952], ["Ga", 0.6614, 0.8357, 0.6046], ["Ga", 0.4979, 0.0016, 0.6], ["Ga", 0.6676, 0.3273, 0.6019], ["Ga", 0.8408, 0.6688, 0.6013], ["Ga", 0.8287, 0.1645, 0.5991], ["N", 0.166, 0.6663, 0.5854], ["N", 0.3355, 0.0067, 0.5865], ["N", 0.1621, 0.163, 0.5895], ["N", 0.3339, 0.4978, 0.5855], ["N", 0.5001, 0.8348, 0.5874], ["N", 0.4998, 0.3314, 0.5892], ["N", 0.6697, 0.67, 0.5897], ["N", 0.8299, 0.9965, 0.5875], ["N", 0.6654, 0.1665, 0.5852], ["N", 0.8305, 0.4981, 0.5882], ["N", 0.0033, 0.8327, 0.587], ["N", 0.9999, 0.3333, 0.5886], ["Ga", 0.1665, 0.6674, 0.5451], ["Ga", 0.3333, 0.0005, 0.5458], ["Ga", 0.1662, 0.1656, 0.5467], ["Ga", 0.3322, 0.5, 0.5443], ["Ga", 0.5006, 0.8343, 0.5458], ["Ga", 0.4996, 0.3304, 0.5459], ["Ga", 0.669, 0.6696, 0.5458], ["Ga", 0.8328, 0.9992, 0.5459], ["Ga", 0.6659, 0.1662, 0.5447], ["Ga", 0.8331, 0.4996, 0.5461], ["Ga", 0.0018, 0.8338, 0.5457], ["Ga", 0.0002, 0.3339, 0.5461], ["N", 0.0, 0.5, 0.5318], ["N", 0.1667, 0.8333, 0.5318], ["N", 0.0, 0.0, 0.5318], ["N", 0.1667, 0.3333, 0.5318], ["N", 0.3333, 0.6667, 0.5318], ["N", 0.3333, 0.1667, 0.5318], ["N", 0.5, 0.5, 0.5318], ["N", 0.6667, 0.8333, 0.5318], ["N", 0.5, 0.0, 0.5318], ["N", 0.6667, 0.3333, 0.5318], ["N", 0.8333, 0.6667, 0.5318], ["N", 0.8333, 0.1667, 0.5318], ["Ga", 0.0, 0.5, 0.4898], ["Ga", 0.1667, 0.8333, 0.4898], ["Ga", 0.0, 0.0, 0.4898], ["Ga", 0.1667, 0.3333, 0.4898], ["Ga", 0.3333, 0.6667, 0.4898], ["Ga", 0.3333, 0.1667, 0.4898], ["Ga", 0.5, 0.5, 0.4898], ["Ga", 0.6667, 0.8333, 0.4898], ["Ga", 0.5, 0.0, 0.4898], ["Ga", 0.6667, 0.3333, 0.4898], ["Ga", 0.8333, 0.6667, 0.4898], ["Ga", 0.8333, 0.1667, 0.4898], ["N", 0.1667, 0.6667, 0.4761], ["N", 0.3333, 1.0, 0.4761], ["N", 0.1667, 0.1667, 0.4761], ["N", 0.3333, 0.5, 0.4761], ["N", 0.5, 0.8333, 0.4761], ["N", 0.5, 0.3333, 0.4761], ["N", 0.6667, 0.6667, 0.4761], ["N", 0.8333, 1.0, 0.4761], ["N", 0.6667, 0.1667, 0.4761], ["N", 0.8333, 0.5, 0.4761], ["N", 0.0, 0.8333, 0.4761], ["N", 1.0, 0.3333, 0.4761], ["Ga", 0.1667, 0.6667, 0.4342], ["Ga", 0.3333, 1.0, 0.4342], ["Ga", 0.1667, 0.1667, 0.4342], ["Ga", 0.3333, 0.5, 0.4342], ["Ga", 0.5, 0.8333, 0.4342], ["Ga", 0.5, 0.3333, 0.4342], ["Ga", 0.6667, 0.6667, 0.4342], ["Ga", 0.8333, 1.0, 0.4342], ["Ga", 0.6667, 0.1667, 0.4342], ["Ga", 0.8333, 0.5, 0.4342], ["Ga", 0.0, 0.8333, 0.4342], ["Ga", 1.0, 0.3333, 0.4342], ["N", 0.0, 0.5, 0.4205], ["N", 0.1667, 0.8333, 0.4205], ["N", 0.0, 0.0, 0.4205], ["N", 0.1667, 0.3333, 0.4205], ["N", 0.3333, 0.6667, 0.4205], ["N", 0.3333, 0.1667, 0.4205], ["N", 0.5, 0.5, 0.4205], ["N", 0.6667, 0.8333, 0.4205], ["N", 0.5, 0.0, 0.4205], ["N", 0.6667, 0.3333, 0.4205], ["N", 0.8333, 0.6667, 0.4205], ["N", 0.8333, 0.1667, 0.4205], ["Ga", 0.0, 0.5, 0.3786], ["Ga", 0.1667, 0.8333, 0.3786], ["Ga", 0.0, 0.0, 0.3786], ["Ga", 0.1667, 0.3333, 0.3786], ["Ga", 0.3333, 0.6667, 0.3786], ["Ga", 0.3333, 0.1667, 0.3786], ["Ga", 0.5, 0.5, 0.3786], ["Ga", 0.6667, 0.8333, 0.3786], ["Ga", 0.5, 0.0, 0.3786], ["Ga", 0.6667, 0.3333, 0.3786], ["Ga", 0.8333, 0.6667, 0.3786], ["Ga", 0.8333, 0.1667, 0.3786], ["N", 0.1667, 0.6667, 0.3648], ["N", 0.3333, 1.0, 0.3648], ["N", 0.1667, 0.1667, 0.3648], ["N", 0.3333, 0.5, 0.3648], ["N", 0.5, 0.8333, 0.3648], ["N", 0.5, 0.3333, 0.3648], ["N", 0.6667, 0.6667, 0.3648], ["N", 0.8333, 1.0, 0.3648], ["N", 0.6667, 0.1667, 0.3648], ["N", 0.8333, 0.5, 0.3648], ["N", 0.0, 0.8333, 0.3648], ["N", 1.0, 0.3333, 0.3648], ["H", 0.3333, 1.0, 0.343], ["H", 0.1667, 0.1667, 0.343], ["H", 0.3333, 0.5, 0.343], ["H", 0.5, 0.8333, 0.343], ["H", 0.6667, 0.6667, 0.343], ["H", 0.6667, 0.1667, 0.343], ["H", 0.8333, 0.5, 0.343], ["H", 0.0, 0.8333, 0.343], ["H", 1.0, 0.3333, 0.343], ["Ga", 0.0123, 0.506, 0.9994], ["Ga", 0.1563, 0.8268, 0.0006], ["Ga", 0.0095, 0.0225, 0.0005], ["Ga", 0.1534, 0.3295, 0.9987], ["Ga", 0.3299, 0.6657, 0.0024], ["Ga", 0.3297, 0.1623, 0.0005], ["Ga", 0.4986, 0.4971, 0.9998], ["Ga", 0.664, 0.8305, 0.9999], ["Ga", 0.503, 0.9995, 0.9991], ["Ga", 0.6686, 0.3321, 0.9979], ["Ga", 0.8392, 0.6731, 0.0012], ["Ga", 0.8311, 0.1673, 0.0024], ["N", 0.1691, 0.6706, 0.0161], ["N", 0.3323, 0.9943, 0.0116], ["N", 0.1756, 0.1764, 0.0169], ["N", 0.3306, 0.4965, 0.0124], ["N", 0.5006, 0.8333, 0.0138], ["N", 0.5009, 0.3315, 0.0123], ["N", 0.6657, 0.6645, 0.0134], ["N", 0.8301, 0.9977, 0.0134], ["N", 0.6636, 0.1645, 0.0143], ["N", 0.8384, 0.5024, 0.0117], ["N", 0.0002, 0.8472, 0.0139], ["N", 0.9943, 0.3319, 0.0152], ["Ga", 0.1665, 0.6668, 0.0567], ["Ga", 0.3333, 0.999, 0.0549], ["Ga", 0.1678, 0.1682, 0.0568], ["Ga", 0.3323, 0.4981, 0.055], ["Ga", 0.5003, 0.8339, 0.0557], ["Ga", 0.5001, 0.3329, 0.0549], ["Ga", 0.6663, 0.6664, 0.0555], ["Ga", 0.8331, 0.9993, 0.0556], ["Ga", 0.6661, 0.1665, 0.0558], ["Ga", 0.8343, 0.4995, 0.0546], ["Ga", 0.0004, 0.8361, 0.0557], ["Ga", 0.0001, 0.3335, 0.0562], ["N", 0.0, 0.5, 0.0694], ["N", 0.1667, 0.8333, 0.0694], ["N", 0.0, 0.0, 0.0694], ["N", 0.1667, 0.3333, 0.0694], ["N", 0.3333, 0.6667, 0.0694], ["N", 0.3333, 0.1667, 0.0694], ["N", 0.5, 0.5, 0.0694], ["N", 0.6667, 0.8333, 0.0694], ["N", 0.5, 0.0, 0.0694], ["N", 0.6667, 0.3333, 0.0694], ["N", 0.8333, 0.6667, 0.0694], ["N", 0.8333, 0.1667, 0.0694], ["Ga", 0.0, 0.5, 0.1113], ["Ga", 0.1667, 0.8333, 0.1113], ["Ga", 0.0, 0.0, 0.1113], ["Ga", 0.1667, 0.3333, 0.1113], ["Ga", 0.3333, 0.6667, 0.1113], ["Ga", 0.3333, 0.1667, 0.1113], ["Ga", 0.5, 0.5, 0.1113], ["Ga", 0.6667, 0.8333, 0.1113], ["Ga", 0.5, 0.0, 0.1113], ["Ga", 0.6667, 0.3333, 0.1113], ["Ga", 0.8333, 0.6667, 0.1113], ["Ga", 0.8333, 0.1667, 0.1113], ["N", 0.1667, 0.6667, 0.125], ["N", 0.3333, 1.0, 0.125], ["N", 0.1667, 0.1667, 0.125], ["N", 0.3333, 0.5, 0.125], ["N", 0.5, 0.8333, 0.125], ["N", 0.5, 0.3333, 0.125], ["N", 0.6667, 0.6667, 0.125], ["N", 0.8333, 1.0, 0.125], ["N", 0.6667, 0.1667, 0.125], ["N", 0.8333, 0.5, 0.125], ["N", 0.0, 0.8333, 0.125], ["N", 1.0, 0.3333, 0.125], ["Ga", 0.1667, 0.6667, 0.1669], ["Ga", 0.3333, 1.0, 0.1669], ["Ga", 0.1667, 0.1667, 0.1669], ["Ga", 0.3333, 0.5, 0.1669], ["Ga", 0.5, 0.8333, 0.1669], ["Ga", 0.5, 0.3333, 0.1669], ["Ga", 0.6667, 0.6667, 0.1669], ["Ga", 0.8333, 1.0, 0.1669], ["Ga", 0.6667, 0.1667, 0.1669], ["Ga", 0.8333, 0.5, 0.1669], ["Ga", 0.0, 0.8333, 0.1669], ["Ga", 1.0, 0.3333, 0.1669], ["N", 0.0, 0.5, 0.1806], ["N", 0.1667, 0.8333, 0.1806], ["N", 0.0, 0.0, 0.1806], ["N", 0.1667, 0.3333, 0.1806], ["N", 0.3333, 0.6667, 0.1806], ["N", 0.3333, 0.1667, 0.1806], ["N", 0.5, 0.5, 0.1806], ["N", 0.6667, 0.8333, 0.1806], ["N", 0.5, 0.0, 0.1806], ["N", 0.6667, 0.3333, 0.1806], ["N", 0.8333, 0.6667, 0.1806], ["N", 0.8333, 0.1667, 0.1806], ["Ga", 0.0, 0.5, 0.2226], ["Ga", 0.1667, 0.8333, 0.2226], ["Ga", 0.0, 0.0, 0.2226], ["Ga", 0.1667, 0.3333, 0.2226], ["Ga", 0.3333, 0.6667, 0.2226], ["Ga", 0.3333, 0.1667, 0.2226], ["Ga", 0.5, 0.5, 0.2226], ["Ga", 0.6667, 0.8333, 0.2226], ["Ga", 0.5, 0.0, 0.2226], ["Ga", 0.6667, 0.3333, 0.2226], ["Ga", 0.8333, 0.6667, 0.2226], ["Ga", 0.8333, 0.1667, 0.2226], ["N", 0.1667, 0.6667, 0.2363], ["N", 0.3333, 1.0, 0.2363], ["N", 0.1667, 0.1667, 0.2363], ["N", 0.3333, 0.5, 0.2363], ["N", 0.5, 0.8333, 0.2363], ["N", 0.5, 0.3333, 0.2363], ["N", 0.6667, 0.6667, 0.2363], ["N", 0.8333, 1.0, 0.2363], ["N", 0.6667, 0.1667, 0.2363], ["N", 0.8333, 0.5, 0.2363], ["N", 0.0, 0.8333, 0.2363], ["N", 1.0, 0.3333, 0.2363], ["H", 0.3333, 1.0, 0.2581], ["H", 0.1667, 0.1667, 0.2581], ["H", 0.3333, 0.5, 0.2581], ["H", 0.5, 0.8333, 0.2581], ["H", 0.6667, 0.6667, 0.2581], ["H", 0.6667, 0.1667, 0.2581], ["H", 0.8333, 0.5, 0.2581], ["H", 0.0, 0.8333, 0.2581], ["H", 1.0, 0.3333, 0.2581], ["O", 0.2461, 0.0026, 0.7918], ["O", 0.2609, 0.6752, 0.7304], ["O", 0.6844, 0.2865, 0.6398], ["O", 0.259, 0.1222, 0.9632], ["O", 0.2323, 0.3803, 0.639], ["O", 0.6279, 0.797, 0.9595], ["O", 0.746, 0.2034, 0.9088], ["O", 0.1142, 0.4841, 0.9693], ["O", 0.0677, 0.0553, 0.8294], ["O", 0.9981, 0.1589, 0.6594], ["O", 0.5172, 0.0377, 0.6394], ["Al", 0.4205, 0.8013, 0.7145], ["Al", 0.9867, 0.6299, 0.8933], ["O", 0.8887, 0.4498, 0.9022], ["N", 0.53, 0.9824, 0.7261], ["Al", 0.4757, 0.1244, 0.7224], ["O", 0.4853, 0.6734, 0.8156], ["Al", 0.2942, 0.6788, 0.7693], ["B", 0.8992, 0.4822, 0.7592], ["B", 0.521, 0.6728, 0.7868], ["N", 0.0554, 0.1596, 0.9672], ["O", 0.8837, 0.631, 0.8649], ["O", 0.6786, 0.1603, 0.6789], ["Al", 0.5197, 0.152, 0.8624], ["B", 0.2041, 0.5809, 0.9496], ["Al", 0.7078, 0.7863, 0.8773], ["O", 0.0594, 0.7222, 0.9686], ["Al", 0.5622, 0.6489, 0.7359], ["Al", 0.8309, 0.0159, 0.6571], ["B", 0.4095, 0.4423, 0.94], ["O", 0.7841, 0.9854, 0.6945], ["O", 0.3776, 0.8091, 0.6781], ["Al", 0.1343, 0.2161, 0.8081], ["Al", 0.4444, 0.4366, 0.6951], ["O", 0.1566, 0.6924, 0.8763], ["O", 0.598, 0.0544, 0.8476], ["O", 0.5343, 0.6479, 0.8636], ["B", 0.326, 0.5162, 0.6475], ["O", 0.695, 0.9411, 0.8853], ["O", 0.6087, 0.5396, 0.713], ["B", 0.9407, 0.3024, 0.7355], ["Al", 0.447, 0.1517, 0.7956], ["O", 0.8165, 0.1837, 0.7354], ["O", 0.7935, 0.4803, 0.6854], ["O", 0.5774, 0.5896, 0.7779], ["O", 0.8915, 0.8124, 0.6836], ["O", 0.2842, 0.3442, 0.9527], ["B", 0.6316, 0.0236, 0.8207], ["N", 0.379, 0.1341, 0.8372], ["B", 0.9381, 0.1404, 0.9489], ["O", 0.6198, 0.2963, 0.7174], ["Al", 0.7021, 0.0751, 0.7098], ["N", 0.212, 0.8425, 0.64], ["O", 0.503, 0.3421, 0.6707], ["B", 0.8945, 0.8072, 0.6553], ["Al", 0.4047, 0.4716, 0.8757], ["Al", 0.4902, 0.8236, 0.9442], ["B", 0.3655, 0.2084, 0.6732], ["N", 0.8119, 0.5516, 0.7562], ["B", 0.1995, 0.2005, 0.9579], ["Al", 0.8873, 0.7358, 0.8318], ["O", 0.8326, 0.162, 0.9617], ["O", 0.1861, 0.5762, 0.9219], ["Al", 0.8507, 0.8884, 0.7126], ["O", 0.2493, 0.4922, 0.8713], ["Al", 0.1877, 0.9961, 0.8272], ["Al", 0.493, 0.7375, 0.6662], ["O", 0.1512, 0.4449, 0.6889], ["O", 0.3342, 0.6907, 0.9622], ["B", 0.4764, 0.7002, 0.8428], ["Al", 0.7246, 0.4808, 0.7211], ["Al", 0.1417, 0.2958, 0.6736], ["O", 0.5332, 0.7374, 0.7042], ["O", 0.7185, 0.9735, 0.8183], ["O", 0.5584, 0.0449, 0.7987], ["O", 0.8335, 0.6963, 0.961], ["O", 0.9878, 0.7302, 0.9213], ["Al", 0.5239, 0.9259, 0.8788], ["Al", 0.1267, 0.6799, 0.8383], ["B", 0.7839, 0.3296, 0.8932], ["Al", 0.285, 0.6559, 0.8903], ["O", 0.4511, 0.1118, 0.7593], ["O", 0.8247, 0.8381, 0.8488], ["Al", 0.9365, 0.5867, 0.6647], ["B", 0.203, 0.884, 0.7743], ["N", 0.9604, 0.4422, 0.7351], ["Al", 0.8195, 0.4724, 0.8453], ["Al", 0.1116, 0.5487, 0.7114], ["O", 0.2036, 0.4922, 0.7717], ["Al", 0.2362, 0.3845, 0.7499], ["O", 0.0857, 0.6551, 0.6866], ["O", 0.1964, 0.6468, 0.808], ["O", 0.321, 0.1403, 0.6432], ["O", 0.0828, 0.8115, 0.8327], ["Al", 0.0739, 0.3831, 0.855], ["B", 0.3734, 0.2637, 0.8428], ["Al", 0.8752, 0.9634, 0.8152], ["B", 0.9659, 0.7193, 0.9489], ["O", 0.2961, 0.3045, 0.828], ["Al", 0.0322, 0.1218, 0.7559], ["O", 0.9926, 0.4881, 0.8427], ["B", 0.6614, 0.1436, 0.6481], ["O", 0.5264, 0.5176, 0.9585], ["O", 0.4745, 0.0437, 0.8921], ["Al", 0.2114, 0.6961, 0.6573], ["O", 0.0756, 0.8044, 0.7637], ["O", 0.8766, 0.6852, 0.6419], ["O", 0.6478, 0.8399, 0.6447], ["O", 0.5631, 0.328, 0.7974], ["O", 0.4156, 0.7713, 0.8553], ["N", 0.3313, 0.6408, 0.6383], ["O", 0.0879, 0.3421, 0.8196], ["O", 0.9499, 0.2372, 0.8712], ["O", 0.0233, 0.5397, 0.6393], ["Al", 0.3491, 0.9918, 0.6585], ["Al", 0.0782, 0.4676, 0.7984], ["Al", 0.4931, 0.9688, 0.7646], ["O", 0.9213, 0.0935, 0.9225], ["O", 0.9891, 0.9722, 0.7372], ["O", 0.0559, 0.2748, 0.7358], ["O", 0.437, 0.5439, 0.6653], ["N", 0.3775, 0.0991, 0.6899], ["O", 0.9066, 0.9149, 0.6378], ["O", 0.7151, 0.7112, 0.9084], ["O", 0.4208, 0.4801, 0.9131], ["O", 0.5433, 0.9949, 0.9584], ["Al", 0.9018, 0.7778, 0.7612], ["O", 0.9207, 0.4459, 0.7861], ["Al", 0.6805, 0.1651, 0.9447], ["O", 0.6649, 0.2959, 0.9604], ["O", 0.3083, 0.8491, 0.7711], ["Al", 0.6438, 0.3102, 0.6782], ["O", 0.4415, 0.7906, 0.9086], ["O", 0.2043, 0.2382, 0.7712], ["Al", 0.6788, 0.6801, 0.9429], ["O", 0.8749, 0.8156, 0.7975], ["O", 0.7557, 0.7686, 0.7397], ["O", 0.4462, 0.3432, 0.8665], ["O", 0.2797, 0.2692, 0.6864], ["Al", 0.8352, 0.1114, 0.8929], ["O", 0.7782, 0.558, 0.8186], ["O", 0.3801, 0.475, 0.7287], ["O", 0.9571, 0.1022, 0.7892], ["N", 0.4866, 0.7412, 0.7651], ["O", 0.7639, 0.1116, 0.6362], ["Al", 0.6723, 0.4967, 0.7868], ["O", 0.706, 0.3193, 0.868]]}, "definitions": "The barrier for holes is the channel's valence edge less the insulator's, and that for electrons is the insulator's conduction edge less the channel's. By our own rule, the glass's valence edge passes over one filled level for every 20 anions, which in oxides usually puts it 0.2 to 0.7 eV under the highest, and with nitrogen can put it further. Its conduction edge passes over up to as many empty levels that are spread over fewer than ten atoms.", "run_times": ["r²SCAN and HSE06 on the channel's crystal (4 atoms): 11 s on 16 vCPUs (Intel Xeon).", "melt, quench and vibrations of the glass with PET-MAD, 6 runs (129 atoms): 2,394 to 2,671 s each on 4 vCPUs (AMD EPYC).", "r²SCAN relaxation of the glass in the DFT code, 6 runs (129 atoms): 239 to 489 s each on 16 vCPUs (Intel Xeon).", "levels of the glass in the DFT code, once with HSE06 and twice with dielectric-dependent PBE0, 6 runs (129 atoms): 213 to 372 s each on 16 vCPUs (Intel Xeon).", "melt and quench of the insulator on the channel with PET-MAD, 10 runs (315 atoms): 773 to 2,703 s each on 16 vCPUs (AMD EPYC, Intel Xeon).", "r²SCAN relaxation of the stack in the DFT code, 10 runs (405 atoms): 386 to 675 s each on 16 vCPUs (AMD EPYC, Intel Xeon)."]}